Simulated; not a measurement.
{"formula": "MnAuZn2", "space_group": "Fm-3m", "property": "magnetic ground state among collinear orders", "method": {"name": "r²SCAN", "program": "dft", "known_error": "On metals of V to Ni other than oxides and halides in our tests, it told rightly whether a magnet has a net moment or is an antiferromagnet in 82 of 96, made strong magnets' net moments 14% too large on average, and gave moments to 13 of 22 that have no magnetic order. Its competing phases and elements may have used any of our builds. Put on one zero, their energies agreed within 0.13 meV per atom in nine of ten, but about one magnetic run in fifty ended in another state."}, "notes": ["The moments are spins alone, and a site's is that within a sphere whose radius is about 0.4 of its atom's shortest bond.", "The values with spin–orbit coupling rest on a further run, with no atom moved and the spins started along c. All the others leave it out.", "Moments that are too large can reverse the polarisation's sign, as they do in iron.", "In our tests r²SCAN made most magnetic metals' net moments too large, a few by over half. A weak moment can be several times too large, and even a large one may not be real."], "caution": "Some of these results are doubtful; see the notes after them.", "values": {"magnetic_order": "ferromagnetic", "kind_of_order_is_decided_in_this_method": true, "net_moment_μB_per_formula_unit": 4.08, "magnetisation_T": 0.8, "site_moments_μB": {"Mn": 4.02, "Au": 0.05}, "spin_polarisation_at_fermi_level_percent": -16, "with_spin_orbit": {"sizes_of_spin_moments_μB": {"Mn": 4.03}, "net_spin_moment_μB_per_formula_unit": 4.11}, "without_it_on_the_same_k_points": {"sizes_of_spin_moments_μB": {"Mn": 4.02}, "net_spin_moment_μB_per_formula_unit": 4.1}, "list_of_orders": [{"order": "parallel spins", "energy_meV_per_magnetic_atom": 0}, {"order": "spins opposed in 2/3 of the Mn–Mn pairs at 4.39 Å and none at 6.20 Å", "energy_meV_per_magnetic_atom": 91}, {"order": "spins opposed in 1/3 of the Mn–Mn pairs at 4.39 Å and 1/3 at 6.20 Å", "energy_meV_per_magnetic_atom": 96}, {"order": "spins opposed in 2/3 of the Mn–Mn pairs at 4.39 Å and 1/3 at 6.20 Å", "energy_meV_per_magnetic_atom": 144}]}, "structure": {"cell": {"a": 6.2}, "sites": [["Mn", "4a", 0, 0, 0], ["Au", "4b", 0.5, 0.5, 0.5], ["Zn", "8c", 0.25, 0.25, 0.25]], "relaxed_in": "r²SCAN", "starting_structure": "a calculated one from the Open Quantum Materials Database"}, "ground_state": {"method": "r²SCAN", "program": "dft", "energy_above_hull_meV_per_atom": 36}, "notes_on_the_results": {"notes": ["By their coarse meshes of k-points, the list's energies can be several meV off.", "The polarisation is averaged over about 0.1 eV, and is negative since it favours the minority spin.", "In a separate calculation of its elastic constants at 0 K, a strain lowered the structure's energy, so it came out mechanically unstable. These values are for it undistorted.", "This is the lowest state found from five collinear starts. The list's distances and energies, per Mn, are from rougher runs with fewer k-points, on the structure relaxed from parallel spins. With the two compared states relaxed and with the full k-points, the best other state of this shape lies 43 meV per Mn higher. One opposed order ends in a cell of another shape, which differs from this one by a strain of up to 8%, and lies 28 meV per Mn above this state. That isn't a coupling of the spins. An order that turns over less often, as with two layers up and two down, or unevenly, as with one spin in four, lies closer to parallel spins, at +28 meV per Mn with the full k-points, but isn't counted as the best other state. The list leaves out further states, from +198 up.", "The best other state, which lay at +91 meV per Mn in the rougher runs, has relaxed into a structure that differs from the ground state's by a strain of up to 6.9%. A start with parallel spins that is relaxed from there reaches no clearly lower form."]}}